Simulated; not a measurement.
{"property": "core-level binding energies and their shifts (XPS)", "surface": "bare Ru(0001)", "species": "SiBr4 (silicon tetrabromide), adsorbed whole. 3 of its Br are each bonded to 1 Ru of the surface.", "structure_from": "r²SCAN+rVV10 in our DFT code relaxed it, after a search with a learned potential. It's the lowest structure found in which the adsorbate stays whole, but the search also met a lower product of a reaction. In that functional it lies at -1.36 eV from the clean slab and the free adsorbate.", "series": ["Core levels after adsorption of the compounds SiX4 on bare Ru(0001), changing the ligands", "Core levels after adsorption of the compounds MBr4 on bare Ru(0001), changing the central atom M", "Core levels after adsorption of SiBr4 on the close-packed faces of bare metals, changing the metal", "Core levels after adsorption of SiBr4 on the metals, nitrides and oxides that meet in selective deposition, changing the surface", "Core levels after adsorption of SiBr4 on Ru(0001), changing how the surface is ended"], "slab": "The slab was cut from the bulk crystal, with 4 atomic layers. The lowest 2 are held at the bulk's places. Here its cell has 64 Ru, Si and 4 Br in all, on 1.01 nm², which makes 0.99 of the added species per nm².", "definition": "A binding energy is the energy that takes one electron out of that atom's core shell, with the other electrons relaxed and the nuclei held, as in the main line of an X-ray photoelectron spectrum (XPS). It counts from the Fermi level. For a shift from a gas, the clean face's work function is added. A shift is this line less the other, so that a positive one is a higher binding energy. Its initial-state part is the change in the depth of the shell's Kohn–Sham level without a hole, and its final-state part is the rest, which is negative where the hole is better screened. Satellites, multiplets and vibrations are left out.", "method": "Plane-wave PAW DFT in VASP 6.6.1, in r²SCAN, RPBE and PBEsol, all on that one structure, with a cutoff of 450 eV, real-space projectors, Gaussian smearing of 0.15 eV, a shifted 3×3 mesh, and the Coulomb kernel cut off across the vacuum. The PAW files are Ru, Si_GW and Br_GW. Each energy is the difference of two self-consistent total energies, with and without the hole (ΔSCF). The hole is spherical and has no spin, and the rest of the core is frozen. The runs have no spin. The electron goes to the Fermi level. Our own classical correction, for a charge and its mirror image with the calculated dipole, takes out the repulsion of the hole's periodic images. Charges are Bader's, from critic2, and count the hole's own. They're only a rough guide to a shift, since a hole makes its atom's basin swell, and the border between two atoms of one element moves easily. So a species' gain of Bader electrons overstates what the hole draws from the slab, most of all where its atom is bonded to the surface. A bond here is a distance within about 0.4 Å of the sum of two covalent radii.", "scale": "The calculation gives only differences, so each functional is made to match one measured line of each element, which no shift depends on: Si 2p3/2 at 107.1 eV in SiH4 gas (our estimate from the 107.3 eV that Ozaki et al., 2016 give for Si 2p, which we take for the doublet's centre); Br 3d5/2 at 77.36 eV in HBr gas (as given by Beach, 1985); Ru 3d5/2 at 280 eV from the Fermi level in ruthenium (as given by the X-Ray Data Booklet).", "known_errors": "Our lab check was on faces of metals, clean and with atoms or small molecules. r²SCAN missed 19 measured shifts of the substrate's own top atoms by 0.07 eV on average, or 20% of their mean size (RPBE by 0.06 eV and PBEsol by 0.06 eV), and by 0.1 at most, and had the right sign in 15 of the 15 of 0.2 eV or more. It missed 34 binding energies by 0.20 eV on average, or 0.05% (RPBE by 0.26 eV and PBEsol by 0.27 eV), and by 0.7 at most. In a change of those from one species or surface to another it missed by 0.29 eV, or 23% of the changes' mean size. That met our own marks. It had no case like this one, with such a species on this sort of substrate, so these values' errors may be larger. On the molecules by which we chose the PAW files, r²SCAN's shifts differed on average from those of all-electron PySCF, whose whole core relaxes, by 0.18 eV for Si (7%; 6 molecules; 0.11 eV in the final-state part alone), 0.08 eV for Br (3%; 4 molecules; 0.01 eV in the final-state part alone) and 0.34 eV for Ru (5%; 3 molecules; 0.07 eV in the final-state part alone). In tests on Al, Cu or Ru, a line moved by 0.02 eV on average and 0.07 at most with the holes twice as far apart, at the same coverage (6 holes, in PBEsol); by 0.01 eV on average and 0.02 at most with a finer k-mesh (6 holes, in PBEsol); by 0.04 eV on average and 0.14 at most with a cutoff of 600 eV and exact projectors (6 holes, in r²SCAN). At the top of a tall species the holes' distance moved one by 0.11 eV. No thicker slab of a metal was tested. No shift of a surface species from a free molecule was checked against measurements, and such a one also has the error of the face's vacuum level. The lines are for this coverage, and include the field of the species in the other cells. In three PBEsol tests outside metals, a quarter of the coverage moved a line by 0.14 to 0.37 eV, or 14 to 27% of the species' change to the vacuum level. A line also depends on its structure: bonds 0.02 Å shorter moved one molecule's Hf 4f by 0.22 eV.", "substrate": {"about": "Its own lines are of a hole in a supercell of 96 atoms of the bulk crystal, at the slab's calculated lattice. The scales' crystals have lattices of their own, so even a pure metal's line can differ a little from the one that sets its scale.", "binding_energy_eV": {"Ru 3d5/2": {"r²SCAN": 279.99, "RPBE": 280.0, "PBEsol": 279.99}}, "clean_face's_work_function_eV": {"r²SCAN": 5.05, "RPBE": 4.87, "PBEsol": 5.17}, "work_function_with_the_species_in_r²SCAN_eV": 4.13}, "lines": [{"line": "Si 2p3/2", "atom": "Si1", "which_is": "Si in SiBr4, bonded to 4 Br", "atoms_like_it_with_itself": 1, "bond_lengths_ang": {"Br": [2.21, 2.28, 2.28, 2.28]}, "height_over_the_clean_face's_outermost_heavy_atom_ang": 3.5, "binding_energy_eV": {"r²SCAN": 101.73, "RPBE": 101.56, "PBEsol": 101.64}, "shifts": [{"from": "free SiBr4's Si bonded to 4 Br", "eV": {"r²SCAN": -2.88, "RPBE": -2.9, "PBEsol": -2.66}, "initial-state_part_in_r²SCAN_eV": 0.65, "final-state_part_in_r²SCAN_eV": -3.53}], "in_r²SCAN": {"bader_charge_without_and_with_the_hole_e": [2.19, 0.92], "species'_gain_of_bader_electrons_with_the_hole": 1.14, "correction_for_the_hole's_images_already_included_eV": 0.0}}, {"line": "Br 3d5/2", "atom": "Br2", "which_is": "Br in SiBr4, bonded to Si, and to Ru of the surface", "atoms_like_it_with_itself": 3, "bond_lengths_ang": {"Si": [2.28], "surface Ru": [2.63]}, "height_over_the_clean_face's_outermost_heavy_atom_ang": 2.6, "binding_energy_eV": {"r²SCAN": 70.18, "RPBE": 70.13, "PBEsol": 70.09}, "shifts": [{"from": "free SiBr4's Br bonded to Si", "eV": {"r²SCAN": -1.31, "RPBE": -1.44, "PBEsol": -1.25}, "initial-state_part_in_r²SCAN_eV": 1.59, "final-state_part_in_r²SCAN_eV": -2.9}], "in_r²SCAN": {"bader_charge_without_and_with_the_hole_e": [-0.56, -0.06], "species'_gain_of_bader_electrons_with_the_hole": 0.8, "correction_for_the_hole's_images_already_included_eV": 0.0}}, {"line": "Br 3d5/2", "atom": "Br3", "which_is": "Br in SiBr4, bonded to Si", "atoms_like_it_with_itself": 1, "bond_lengths_ang": {"Si": [2.21]}, "height_over_the_clean_face's_outermost_heavy_atom_ang": 5.7, "doubt": "The hole draws much of an electron from the slab, although it lies over 4 Å above the surface. That state may be weak in a spectrum, whose main line would then lie higher.", "binding_energy_eV": {"r²SCAN": 70.0, "RPBE": 69.92, "PBEsol": 69.89}, "shifts": [{"from": "free SiBr4's Br bonded to Si", "eV": {"r²SCAN": -1.49, "RPBE": -1.65, "PBEsol": -1.47}, "initial-state_part_in_r²SCAN_eV": 1.1, "final-state_part_in_r²SCAN_eV": -2.59}], "in_r²SCAN": {"bader_charge_without_and_with_the_hole_e": [-0.63, -0.05], "species'_gain_of_bader_electrons_with_the_hole": 0.97, "correction_for_the_hole's_images_already_included_eV": -0.06}}, {"line": "Ru 3d5/2", "atom": "Ru4", "which_is": "surface Ru bonded to 9 Ru, and to Br of the species", "atoms_like_it_with_itself": 3, "bond_lengths_ang": {"Ru": "2.58 to 2.76", "species Br": [2.62]}, "height_over_the_clean_face's_outermost_heavy_atom_ang": 0.0, "binding_energy_eV": {"r²SCAN": 279.68, "RPBE": 279.7, "PBEsol": 279.73}, "shifts": [{"from": "the substrate's own line", "eV": {"r²SCAN": -0.31, "RPBE": -0.29, "PBEsol": -0.26}, "initial-state_part_in_r²SCAN_eV": -0.26, "final-state_part_in_r²SCAN_eV": -0.05}], "in_r²SCAN": {"bader_charge_without_and_with_the_hole_e": [0.0, -0.27], "correction_for_the_hole's_images_already_included_eV": 0.0}}], "agreement_of_the_functionals": {"shifts_whose_sign_they_agree_on": 4, "shifts_whose_sign_they_disagree_on": 0, "their_mean_span": "0.17 eV, or 11% of the shifts' mean size"}, "clean_face's_top_atoms'_binding_energies_in_r²SCAN_eV": ["Ru bonded to 9 Ru, 0.0 Å deep: 279.65", "Ru bonded to 12 Ru, 2.0 Å deep: 280.16"], "structure": {"about": "In Å, with z along the outward normal. The atoms with lines are numbered, and the rest of the species and the slab's nearest atoms follow.", "cell_ang": [[10.788, 0.0, 0.0], [-5.394, 9.343, 0.0], [0.0, 0.0, 23.0]], "atoms": ["Si1 0.00 0.00 0.00", "Br2 1.82 1.05 -0.89", "Br3 0.00 0.00 2.21", "Ru4 0.00 -1.59 -3.47", "Br -1.82 1.05 -0.89", "Br 0.00 -2.10 -0.89", "Ru 0.00 -3.12 -5.55", "Ru -1.35 -0.78 -5.54", "Ru 1.35 -0.78 -5.54", "Ru -1.38 0.80 -3.47", "Ru 1.38 0.80 -3.47", "Ru 1.36 -3.92 -3.51", "Ru -1.36 -3.92 -3.51", "Ru 2.73 -1.58 -3.51", "Ru -2.73 -1.58 -3.51", "Ru 2.68 -6.20 -3.51", "Ru 4.07 0.78 -3.51", "Ru -2.68 -6.20 -3.51", "Ru 6.71 0.78 -3.51"]}, "run_times": ["the ground state of a slab in VASP, in PBEsol and then RPBE and then r²SCAN (69 atoms): 1,762 s on 16 vCPUs (AMD EPYC).", "a core hole of a slab in VASP, in PBEsol and then RPBE and then r²SCAN, 4 runs (69 atoms): 1,373 to 2,147 s each on 16 vCPUs (AMD EPYC, Intel Xeon)."]}